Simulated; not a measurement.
{"material": "amorphous Si₀.₉Hf₀.₁O₂ on Si", "family": "amorphous insulators on silicon, germanium and other cubic channels", "design": {"channel": "Si", "host": "Si", "guest": "Hf", "share": 0.1, "nitrogen": 0}, "what": "one cell of amorphous Si₀.₉Hf₀.₁O₂", "formula": "Hf4O76Si34", "method": "Quenched from the melt with the learned potential PET-MAD, which also gave the vibrations, and relaxed with its cell in r²SCAN (our DFT code). The gap with vibrations is from one snapshot, so its difference from the gap at rest is noisy. A gap is at Γ. It passes over one filled level for every 20 anions, and up to as many empty ones that are spread over fewer than ten atoms. The optical permittivity is from r²SCAN in VASP.", "check_against_measurements": {"summary": "This method failed its check, against internal photoemission from one group on 12 channels and photoemission from seven groups on silicon. Between channels, a change in the insulator's conduction edge over the channel's valence edge was 0.68 eV off (root mean square), where 0.5 was allowed and predicting no change gives 0.70. A change of insulator was 0.69 eV off for electrons, against 0.64, and 0.87 for holes, against 0.92. Without silica, both were about twice as far off as predicting no change. Against internal photoemission, the conduction edges of insulators other than silica lay 0.5 eV too low on silicon, on average, and 0.5 eV too high on germanium. Barriers for holes were 0.7 eV too high on average, and Al₂O₃'s and HfO₂'s on silicon 0.9 to 2.3 eV too high. Nine of the alloy channels weren't compared, SiGe among them. The channel's gap, which the barrier for electrons subtracts, is unchecked, as are the density, the permittivity and the bonds.", "properties": {}}, "caveats": ["By our own rule, a cell is partly crystallised if its cations' strongest Bragg peak is over half a perfect crystal's. Glassy ones have 0.15 to 0.4 of it, and some lie between.", "The hybrid's gaps of these glasses can miss those of real films by about 2 eV either way. Silica's is 9.9 eV against a measured 8.9 (Afanas'ev and Stesmans, 2000)."], "quench_ps": 13.8, "partly_crystallised": false, "density_g_cm3": 2.808, "optical_permittivity_zz": 2.258, "gap_ev": {"r2scan": 5.839, "hse06": 6.954, "dielectric_dependent_pbe0": 9.696, "dielectric_dependent_pbe0_with_vibrations": 9.362}, "cations": {"Hf": {"anions_around": 4.75, "median_bond_angstrom": 1.959}, "Si": {"anions_around": 4.0, "median_bond_angstrom": 1.623}}, "largest_force_left_ev_angstrom": 0.022, "structure_from_learned_potential": {"lattice_angstrom": [[11.974, 0.0, 0.0], [0.0, 11.974, 0.0], [0.0, 0.0, 11.974]], "sites_fractional": [["O", 0.7672, 0.8287, 0.2223], ["Hf", 0.0031, 0.0476, 0.0357], ["O", 0.386, 0.9831, 0.0887], ["O", 0.1368, 0.1952, 0.6027], ["Si", 0.5218, 0.0848, 0.8663], ["O", 0.579, 0.8724, 0.1299], ["O", 0.568, 0.6662, 0.5787], ["O", 0.5954, 0.685, 0.2349], ["Si", 0.2722, 0.7335, 0.2107], ["O", 0.9623, 0.3839, 0.2018], ["O", 0.9874, 0.8734, 0.2558], ["Si", 0.4027, 0.3872, 0.2171], ["O", 0.3059, 0.3309, 0.5512], ["Si", 0.2683, 0.8608, 0.6092], ["O", 0.0457, 0.9993, 0.6582], ["O", 0.3847, 0.7967, 0.5816], ["Si", 0.9697, 0.7951, 0.9042], ["Si", 0.2816, 0.4071, 0.012], ["O", 0.1702, 0.1044, 0.7994], ["Si", 0.4888, 0.5275, 0.9531], ["O", 0.9655, 0.1833, 0.7396], ["O", 0.101, 0.4829, 0.3352], ["O", 0.2799, 0.1587, 0.4249], ["O", 0.547, 0.1939, 0.9438], ["O", 0.2242, 0.6378, 0.5319], ["Si", 0.0212, 0.371, 0.3255], ["O", 0.7235, 0.538, 0.8951], ["O", 0.793, 0.2962, 0.8277], ["Si", 0.8882, 0.7258, 0.5263], ["O", 0.3904, 0.087, 0.8329], ["O", 0.5436, 0.5633, 0.0683], ["Si", 0.8637, 0.8465, 0.312], ["O", 0.1104, 0.5439, 0.7743], ["O", 0.7729, 0.7203, 0.5963], ["O", 0.3749, 0.3229, 0.3296], ["O", 0.1034, 0.2614, 0.3293], ["O", 0.4917, 0.2388, 0.4888], ["Si", 0.6939, 0.6105, 0.5802], ["Si", 0.1756, 0.1427, 0.3392], ["O", 0.7724, 0.4687, 0.2714], ["O", 0.1979, 0.3458, 0.7512], ["Si", 0.2105, 0.7908, 0.8323], ["Si", 0.9421, 0.9136, 0.6685], ["O", 0.1709, 0.6448, 0.1873], ["Hf", 0.6737, 0.0175, 0.6288], ["Si", 0.078, 0.1223, 0.6996], ["O", 0.1855, 0.7954, 0.6983], ["O", 0.3015, 0.731, 0.3429], ["O", 0.9443, 0.1764, 0.9521], ["O", 0.715, 0.7088, 0.0471], ["O", 0.5987, 0.0792, 0.7586], ["Si", 0.4809, 0.2964, 0.9944], ["O", 0.9917, 0.3712, 0.843], ["O", 0.5084, 0.6132, 0.8533], ["Si", 0.4892, 0.9096, 0.0375], ["Si", 0.9203, 0.2562, 0.8452], ["O", 0.539, 0.4022, 0.9183], ["O", 0.9527, 0.6017, 0.2297], ["O", 0.9591, 0.8339, 0.562], ["Si", 0.3656, 0.2619, 0.4502], ["Si", 0.4461, 0.7339, 0.8526], ["O", 0.2597, 0.9132, 0.8658], ["Si", 0.5152, 0.7863, 0.6167], ["Si", 0.9787, 0.0049, 0.3009], ["O", 0.0884, 0.6996, 0.3771], ["O", 0.3143, 0.7053, 0.8405], ["O", 0.2861, 0.4032, 0.1473], ["O", 0.2007, 0.856, 0.4927], ["O", 0.9119, 0.3845, 0.4122], ["O", 0.2953, 0.983, 0.6616], ["O", 0.3485, 0.2964, 0.9664], ["O", 0.0798, 0.0528, 0.3766], ["Si", 0.6663, 0.772, 0.1562], ["Si", 0.4937, 0.613, 0.1839], ["O", 0.7422, 0.547, 0.4689], ["O", 0.9481, 0.9019, 0.985], ["O", 0.958, 0.6153, 0.5557], ["O", 0.8949, 0.6866, 0.9316], ["O", 0.6886, 0.3417, 0.4429], ["Si", 0.0778, 0.6057, 0.2795], ["O", 0.5543, 0.9835, 0.9469], ["Si", 0.618, 0.2683, 0.5351], ["Hf", 0.681, 0.4099, 0.7894], ["O", 0.3565, 0.5117, 0.9706], ["Si", 0.7903, 0.614, 0.9819], ["O", 0.857, 0.7438, 0.3965], ["Si", 0.8792, 0.4924, 0.1904], ["O", 0.4549, 0.798, 0.9698], ["O", 0.1641, 0.0231, 0.0437], ["O", 0.4559, 0.5057, 0.2561], ["O", 0.1036, 0.4112, 0.5672], ["Si", 0.1153, 0.4219, 0.8311], ["O", 0.2382, 0.0851, 0.2308], ["O", 0.9458, 0.8363, 0.7784], ["Si", 0.2796, 0.0245, 0.7913], ["O", 0.2363, 0.8592, 0.1754], ["O", 0.8252, 0.978, 0.6667], ["O", 0.839, 0.5202, 0.0676], ["O", 0.4893, 0.3246, 0.1276], ["Si", 0.2571, 0.9882, 0.1354], ["O", 0.6791, 0.1478, 0.5363], ["O", 0.8611, 0.9749, 0.3676], ["Hf", 0.1005, 0.5666, 0.6109], ["O", 0.161, 0.4185, 0.9588], ["O", 0.9651, 0.0818, 0.1905], ["Si", 0.7802, 0.4333, 0.4034], ["O", 0.5072, 0.8009, 0.7535], ["O", 0.7092, 0.5236, 0.679], ["O", 0.3863, 0.6904, 0.1536], ["Si", 0.1883, 0.3195, 0.617], ["O", 0.5862, 0.8908, 0.5715], ["O", 0.103, 0.7612, 0.9064], ["Si", 0.2059, 0.7319, 0.4374], ["O", 0.6128, 0.3238, 0.6582]]}, "structure_after_r2scan": {"lattice_angstrom": [[11.783, 0.188, 0.242], [0.188, 11.827, -0.238], [0.242, -0.238, 12.254]], "sites_fractional": [["O", 0.7562, 0.8375, 0.2348], ["Hf", 0.9951, 0.0545, 0.0345], ["O", 0.3827, 0.9745, 0.0716], ["O", 0.1443, 0.1873, 0.6121], ["Si", 0.521, 0.0771, 0.8694], ["O", 0.5776, 0.8737, 0.1223], ["O", 0.5719, 0.6584, 0.5755], ["O", 0.5901, 0.6909, 0.2361], ["Si", 0.2674, 0.7401, 0.2108], ["O", 0.9737, 0.3844, 0.1953], ["O", 0.9821, 0.8723, 0.2509], ["Si", 0.3915, 0.3938, 0.2185], ["O", 0.3053, 0.328, 0.5527], ["Si", 0.2676, 0.8559, 0.6126], ["O", 0.0479, 0.9943, 0.6708], ["O", 0.387, 0.7894, 0.581], ["Si", 0.968, 0.7945, 0.9026], ["Si", 0.2765, 0.4159, 0.0175], ["O", 0.1665, 0.1036, 0.8087], ["Si", 0.4936, 0.5226, 0.9599], ["O", 0.966, 0.1894, 0.7454], ["O", 0.1029, 0.4876, 0.331], ["O", 0.2848, 0.1591, 0.4151], ["O", 0.5419, 0.1793, 0.958], ["O", 0.219, 0.6335, 0.5213], ["Si", 0.0281, 0.3735, 0.3162], ["O", 0.7285, 0.5381, 0.8986], ["O", 0.7876, 0.3037, 0.8277], ["Si", 0.8905, 0.729, 0.5228], ["O", 0.3885, 0.0827, 0.8387], ["O", 0.5511, 0.5647, 0.0685], ["Si", 0.8585, 0.8532, 0.3154], ["O", 0.1029, 0.5492, 0.7731], ["O", 0.7743, 0.7227, 0.5966], ["O", 0.3677, 0.3339, 0.3311], ["O", 0.112, 0.2632, 0.3211], ["O", 0.4957, 0.2457, 0.477], ["Si", 0.7023, 0.6083, 0.5809], ["Si", 0.1827, 0.1426, 0.3305], ["O", 0.7749, 0.4639, 0.2693], ["O", 0.1967, 0.3477, 0.7538], ["Si", 0.2132, 0.7837, 0.8304], ["Si", 0.9428, 0.9101, 0.676], ["O", 0.1695, 0.6483, 0.1878], ["Hf", 0.6738, 0.0186, 0.6305], ["Si", 0.0804, 0.1202, 0.7079], ["O", 0.1879, 0.7868, 0.7004], ["O", 0.2959, 0.7385, 0.3393], ["O", 0.9354, 0.1848, 0.9552], ["O", 0.7243, 0.7082, 0.0579], ["O", 0.5982, 0.0854, 0.7609], ["Si", 0.4777, 0.2927, 0.9998], ["O", 0.9891, 0.3785, 0.8552], ["O", 0.5131, 0.5913, 0.8501], ["Si", 0.4927, 0.8982, 0.0261], ["Si", 0.9165, 0.2644, 0.8515], ["O", 0.5424, 0.3925, 0.9253], ["O", 0.9494, 0.6037, 0.2318], ["O", 0.9626, 0.8335, 0.5653], ["Si", 0.3663, 0.2656, 0.4441], ["Si", 0.4508, 0.7172, 0.8476], ["O", 0.2628, 0.9065, 0.8644], ["Si", 0.517, 0.781, 0.6173], ["Si", 0.9774, 0.0075, 0.2958], ["O", 0.0826, 0.7078, 0.3767], ["O", 0.3173, 0.6928, 0.8367], ["O", 0.2746, 0.4088, 0.1504], ["O", 0.1983, 0.8557, 0.5022], ["O", 0.9171, 0.3806, 0.4029], ["O", 0.295, 0.9784, 0.6682], ["O", 0.3451, 0.3003, 0.9698], ["O", 0.0849, 0.0524, 0.3619], ["Si", 0.6648, 0.7762, 0.1619], ["Si", 0.4919, 0.6179, 0.1822], ["O", 0.7492, 0.544, 0.468], ["O", 0.9422, 0.9082, 0.9801], ["O", 0.9615, 0.614, 0.5447], ["O", 0.8994, 0.6836, 0.9319], ["O", 0.6953, 0.3365, 0.4391], ["Si", 0.0751, 0.6106, 0.2795], ["O", 0.5572, 0.966, 0.9319], ["Si", 0.6191, 0.2708, 0.5308], ["Hf", 0.6782, 0.419, 0.7852], ["O", 0.3595, 0.5176, 0.9865], ["Si", 0.7973, 0.6102, 0.9852], ["O", 0.8536, 0.7544, 0.4004], ["Si", 0.8827, 0.4914, 0.1877], ["O", 0.4639, 0.7798, 0.9644], ["O", 0.1581, 0.0246, 0.0429], ["O", 0.4457, 0.5144, 0.2511], ["O", 0.0999, 0.4074, 0.5752], ["Si", 0.1122, 0.4309, 0.8346], ["O", 0.2482, 0.0906, 0.2193], ["O", 0.9454, 0.8282, 0.7783], ["Si", 0.279, 0.0204, 0.797], ["O", 0.2288, 0.8652, 0.1754], ["O", 0.8237, 0.9786, 0.677], ["O", 0.8469, 0.5163, 0.067], ["O", 0.482, 0.325, 0.1298], ["Si", 0.2547, 0.9881, 0.1263], ["O", 0.6771, 0.1452, 0.5374], ["O", 0.8604, 0.9846, 0.3706], ["Hf", 0.0988, 0.5676, 0.6118], ["O", 0.1611, 0.4369, 0.9575], ["O", 0.9579, 0.0829, 0.19], ["Si", 0.7838, 0.4285, 0.3973], ["O", 0.5085, 0.7856, 0.7515], ["O", 0.7239, 0.5275, 0.6793], ["O", 0.3863, 0.6995, 0.1507], ["Si", 0.1875, 0.3159, 0.623], ["O", 0.5858, 0.8892, 0.5805], ["O", 0.1037, 0.7606, 0.9059], ["Si", 0.2006, 0.7332, 0.4368], ["O", 0.6118, 0.3339, 0.6514]]}, "run_times": ["r²SCAN and HSE06 on the channel's crystal in our DFT code (8 atoms): 26 s on 16 vCPUs (Intel Xeon).", "melt, quench and vibrations of the glass with PET-MAD, 6 runs (114 atoms): 2,569 to 2,647 s each on 4 vCPUs (AMD EPYC).", "r²SCAN relaxation of the glass in our DFT code, 6 runs (114 atoms): 123 to 323 s each on 16 vCPUs (AMD EPYC, Intel Xeon).", "levels of the glass in our DFT code, once with HSE06 and twice with dielectric-dependent PBE0, 6 runs (114 atoms): 223 to 369 s each on 16 vCPUs (AMD EPYC, Intel Xeon).", "melt and quench of the insulator on the channel with PET-MAD, 10 runs (230 atoms): 730 to 1,967 s each on 16 vCPUs (AMD EPYC, Intel Xeon).", "r²SCAN relaxation of the stack in our DFT code, 10 runs (230 atoms): 109 to 243 s each on 16 vCPUs (AMD EPYC, Intel Xeon)."]}